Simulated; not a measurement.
{"formula": "Sc3Se2S", "space_group": "Immm", "property": "relaxed structure and formation energy", "method": {"name": "r²SCAN", "program": "dft", "known_error": "On compounds other than oxides and halides in our tests, it missed measured formation enthalpies by 0.06 eV per atom and volumes by 1.6% on average. Its competing phases and elements may have used any of our builds. Put on one zero, their energies agreed within 0.13 meV per atom in nine of ten, but about one magnetic run in fifty ended in another state."}, "notes": ["A learned potential took the relaxation's first steps, and DFT finished it. No distortion of lower symmetry was looked for, except any that an order of spins or orbitals brings, so the crystal may be unstable against one.", "The hull is built from a list of measured and predicted phases of these elements, in the same method. Most of those were relaxed by a learned potential and then loosely by DFT, which in a few left the potential's cell as it was.", "In our tests the cohesive energies of 22 transition metals missed by 0.4 eV per atom on average, and a compound carries its elements' errors in proportion.", "The states at the Fermi level are averaged over about 0.1 eV.", "A label such as Sc1 counts that element's sites, in the structure's order.", "The formation energy is relative to hcp Sc (ferromagnetic in r²SCAN, unlike the real metal; the moments lower that metal by about 40 meV per Sc atom), trigonal Se and orthorhombic S₈.", "Our list of phases has no other structure of this formula, so none was compared."], "values": {"formation_energy_eV_per_atom": -1.91, "energy_above_hull_meV_per_atom": 47, "cohesive_energy_eV_per_atom": 5.26, "band_gap_eV": 0.0, "states_at_fermi_level_per_eV_per_atom": 0.5, "unenhanced_sommerfeld_coefficient_mJ_per_K2_per_mol_of_atoms": 1.17, "density_g_per_cm3": 4.6, "volume_Å3_per_atom": 19.53, "magnetic_order": "none", "dimensions_of_bonding": 3, "is_polar": false, "nearest_neighbours_Å": {"Sc–S": 2.53, "Sc–Se": 2.69}, "neighbours": {"Sc1": "2 S at 2.67 Å, 4 Se at 2.75 Å and 8 Sc at 3.68 Å [ScS₂Se₄ octahedron]", "Sc2": "2 S at 2.53 Å, 4 Se (2 at 2.69 and 2 at 2.84 Å) and 5 Sc (1 at 3.35 and 4 at 3.68 Å) [ScS₂Se₄ octahedron, angles 84 to 97°]", "Se": "6 Sc (2 at 2.69, 2 at 2.75 and 2 at 2.84 Å)", "S": "6 Sc (4 at 2.53 and 2 at 2.67 Å)"}, "lowest_mixture_of_other_formulas": [{"formula": "Sc2SeS", "space_group": "P6_3/mmc", "share_of_atoms": 0.667, "formation_energy_eV_per_atom": -2.017, "structure_is_by_analogy": true}, {"formula": "ScSe", "space_group": "P6_3/mmc", "share_of_atoms": 0.333, "formation_energy_eV_per_atom": -1.836, "structure_is_by_analogy": true}], "energy_above_that_mixture_meV_per_atom": 47}, "structure": {"cell": {"a": 3.806, "b": 5.341, "c": 11.526}, "sites": [["Sc", "2a", 0, 0, 0], ["Sc", "4i", 0, 0, 0.3548], ["Se", "4j", 0.5, 0, 0.1719], ["S", "2d", 0.5, 0, 0.5]], "relaxed_in": "r²SCAN", "before_relaxation": {"source": "a calculated one from the Alexandria database", "space_group": "Immm", "cell": {"a": 3.819, "b": 5.341, "c": 11.579}, "sites": [["Sc", "2a", 0, 0, 0], ["Sc", "4i", 0, 0, 0.3548], ["Se", "4j", 0.5, 0, 0.1723], ["S", "2d", 0.5, 0, 0.5]]}}, "notes_on_the_results": {"notes": ["Through its 4 Se and 2 S, each Sc shares edges with 12 Sc, and corners with 6 Sc (Sc–S/Se–Sc 167 to 180°).", "The ScSe in the mixture lies 33 meV per atom below a measured form, which is in space group Fm-3m (COD 1537916).", "The relaxed crystal is itself among the listed phases, one from Alexandria.", "No lower state came from starting with parallel or opposed spins."]}, "run_times": {"relaxation_and_ground_state": ["The learned potential PET-MAD, first guess at the structure, which DFT may not use (6 atoms): 14 s on 4 vCPUs (Intel Xeon).", "r²SCAN single point, 12 runs: from 6 s (6 atoms, 320 k-points, light settings) to 16 s (6 atoms, 960 k-points) on 4 vCPUs (AMD EPYC), summing to 1.9 min.", "r²SCAN single point (12 atoms, 216 k-points, spin-polarised, light settings): 13 s on 16 vCPUs (AMD EPYC).", "r²SCAN relaxation (6 atoms, 320 k-points, 6 steps): 17 s on 4 vCPUs (AMD EPYC).", "r²SCAN single point with band energies (6 atoms, 432 k-points, bands at 307 k-points): 8 s on 16 vCPUs (AMD EPYC).", "Together these used 15 vCPU-minutes."]}}